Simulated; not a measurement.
{"formula": "V6MnGe", "space_group": "Pm-3", "property": "electric field gradients and quadrupole couplings", "method": {"name": "r²SCAN", "program": "dft", "known_error": "In our tests on 74 crystals, none a known magnet or with a U, 83 quadrupole couplings lay typically 10% from the measured ones, but small ones can be far off, and in four salts with nearly degenerate d orbitals Fe's Mössbauer splittings were mostly 1.6 to 3 times too large."}, "notes": ["The gradients are for atoms at rest. Vzz is the tensor's principal value of largest size. A coupling is the size of eQVzz/h, for the isotope's tabulated quadrupole moment Q (Stone, IAEA, INDC(NDS)-0833, 2021).", "The gradients are those of the magnetic state, whose order, uneven filling of the orbitals or slight distortion can give a site a gradient or an asymmetry that the structure's symmetry forbids. Where it makes a site's atoms differ, the largest is given. An NQR line leaves out the hyperfine field of that order, which would split it.", "The remaining notes are on the crystal's structure and ground state.", "r²SCAN can give a metal moments that are too large, or that the real one lacks, and can choose the wrong order."], "structure": {"cell": {"a": 4.713}, "sites": [["V", "6f", 0.2435, 0, 0.5], ["Mn", "1a", 0, 0, 0], ["Ge", "1b", 0.5, 0.5, 0.5]], "relaxed_in": "r²SCAN", "starting_structure": "a calculated one from the Alexandria database"}, "values": {"sites": {"V": {"Vzz_1e21_V_per_m2": -3.76, "asymmetry": 0.45, "Vzz_axis": "along ⟨100⟩", "isotope": "51V", "quadrupole_coupling_size_MHz": 4.73, "highest_NQR_line_MHz": 0.992}, "Mn": {"Vzz_1e21_V_per_m2": 0.0}, "Ge": {"Vzz_1e21_V_per_m2": 0.0}}}, "ground_state": {"method": "r²SCAN", "program": "dft", "energy_above_hull_meV_per_atom": 28, "magnetic_order": "ferrimagnetic"}, "notes_on_the_results": {"notes": ["By Löwdin's projections, V's d orbitals hold 4.05 electrons, and dxy + dx²−y² − (dxz + dyz)/2 − dz² is +0.08, with z along the axis of Vzz. These counts move charge from anions to cations, so they compare only between sites with like neighbours, and to about 0.03 electron. A positive imbalance makes Vzz more positive, but uneven p orbitals, which aren't counted, often outweigh it."]}, "run_times": {"this_property": ["r²SCAN single point with electric field gradients, 2 runs (8 atoms, spin-polarised): 24 s (2,000 k-points) and 38 s (4,000 k-points) on 16 vCPUs (AMD EPYC).", "r²SCAN single point (8 atoms, 864 k-points, spin-polarised): 51 s on 4 vCPUs (AMD EPYC).", "Together these used 20 vCPU-minutes."]}}